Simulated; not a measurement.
{"step": "CHC(CH)N* → CHCCH* + N*", "face": "CoSi₂(110)", "about": "Part of a network of reactions for the thermal atomic layer deposition of CoSi2 on itself. The slab was cut from the crystal at rev-vdW-DF2's lattice (a = 5.349 Å), and is 7.6 Å thick, with its lowest 60% of atoms held and Co and Si outermost. In rev-vdW-DF2 its surface energy is 16% above that of the lowest face that was tried, (111), at chemical potentials midway between those of the film's equilibria with its two neighbouring solids. In rev-vdW-DF2's tests of this slab with Cl, CO and an adatom, a finer k-mesh than the energies' moved an energy of adsorption by up to 0.03 eV (1.8%), a wider cell (where the site was the same) by 0.02 eV (1.3%), and more held layers by 0.03 eV (1.8%), where the percentages are of those energies' mean size.", "method": "Plane-wave PAW DFT in our DFT code. rev-vdW-DF2 made the structures and vibrations, from starts that learned potentials proposed, and r²SCAN+rVV10, optB88-vdW and RPBE are single points on those structures. optB88-vdW is close kin to rev-vdW-DF2, so their agreement shows little, and RPBE has no dispersion, so it binds large fragments too weakly. A star marks what is adsorbed. Each fragment is alone in its cell on a clean face, where a film that grows is crowded and rough. Energies are electronic, with no zero-point energy unless they say so. The slab is Co30Si60, with its lowest 54 atoms held, in a cell of 1.21 nm² by 22.5 Å, with a dipole correction. Its k-mesh is 2×2 shifted for structures and 3×3 shifted for energies, which are extrapolated from a Gaussian smearing of 0.2 eV. Each energy had a search for lower electronic states. rev-vdW-DF2's also tested for a magnet, and the other methods have spin only where it found one. Wavenumbers are with the slab held still, so by the reduced mass the stretch of a bond to one of its atoms is too low, by up to about half where that atom is much the lighter. Reactants and products are each at their lowest found, and apart, from runs that aren't among those timed here. Atoms count as bonded within 1.22 times the sum of their covalent radii plus 0.1 Å, and hollows of different stacking aren't told apart.", "search": "The learned potential PET-MAD began 18 scans and 40 guesses with the bonds half made, and refined the lowest, which it also tried at 24 other places. Another learned potential climbed from 32 copies of the lowest tops. DFT tried 3 of the lowest paths, and a lower one may exist. Moves between sites and conformers are taken to be faster than the step. One calculator jumped between all these structures, which is the likely cause of any warning on its trajectory's energy.", "known_errors": ["Against 15 barriers of small molecules on Ru, Rh, Ir and NiAl, derived from measurements (three are those of functionals that match molecular beams, one of them RPBE), the mean absolute error was 0.41 eV (46% of the mean size) in rev-vdW-DF2, 0.50 (55%) in r²SCAN+rVV10, 0.35 (39%) in optB88-vdW and 0.16 (18%) in RPBE. On average rev-vdW-DF2 put the 7 from the gas 0.56 eV (77%) too low, the 5 splittings on the surface 0.29 eV (31%) too low and the 3 recombinations 0.28 eV (22%) too high. In rev-vdW-DF2, 29 differences between them of over 0.2 eV (0.87 on average) were 58% off, and 86% had the right sign. So rev-vdW-DF2 missed our pass mark (0.2 eV and 25%, with differences under 50% off and 85% right in sign). RPBE met it. Trends between faces are barely tested. No measured case had a halogen, a precursor or a large ligand, or was on Mo or a silicide.", "A random 162 steps were searched again on PET-MAD alone, about three times as hard and from another seed. In rev-vdW-DF2 its top was over 0.1 eV lower (about 14% of a typical barrier) in 24, and that much higher in 11. Only 10 of the lower ones were converged saddles that lead to the products, and those were at most 0.5 eV lower.", "As a test of the program alone, VASP made r²SCAN+rVV10 single points on the same structures for 1099 steps of smaller fragments without spin. Its barriers differed from our DFT code's by a mean 0.004 eV (0.6% of their mean size), and by at most 0.03."], "outcome": "The top is a saddle that was converged on DFT's forces, with a negative curvature along its mode. DFT relaxations from its two sides gave the structures before and after it. Those could stop at 0.05 eV/Å, so either may be a shelf and no true minimum.", "top_above_the_reactants_eV": {"rev-vdW-DF2": 1.8, "r²SCAN+rVV10": 1.96, "optB88-vdW": 1.68, "RPBE": 1.81, "range": "0.28 eV, 15% of their mean size (0.28 eV without RPBE)"}, "reaction_energy_eV": {"rev-vdW-DF2": 1.44, "r²SCAN+rVV10": 1.45, "optB88-vdW": 1.28, "RPBE": 1.28, "range": "0.17 eV, 12% of their mean size (0.17 eV without RPBE)", "signs": "agree"}, "rates": {"about": "By transition-state theory, at kT/h over the highest in free energy of the top and the two sides, with no tunnelling, diffusion or count of equivalent paths. Where two fragments meet, a constant is per site, and is to be multiplied by both coverages. The adsorbate's atoms vibrate harmonically on a rigid slab, with imaginary modes and those under 50 cm⁻¹ raised to that, which understates the entropy of what is loosely bound.", "°C": [200, 300, 400], "forward": {"rev-vdW-DF2_zero_point_change_to_the_top_eV": -0.06, "rev-vdW-DF2_prefactor_over_the_top_at_300_°C_per_s": "1.3e+13", "log10_rate_constant_per_s": {"rev-vdW-DF2": [-5.5, -2.2, 0.1], "r²SCAN+rVV10": [-7.2, -3.6, -1.1], "optB88-vdW": [-4.2, -1.1, 1.0], "RPBE": [-5.6, -2.3, 0.1], "range": [3.0, 2.5, 2.1], "range_without_RPBE": [3.0, 2.5, 2.1]}}, "backward": {"rev-vdW-DF2_zero_point_change_to_the_top_eV": -0.02, "rev-vdW-DF2_prefactor_over_the_top_at_300_°C_per_s": "2.2e+12", "log10_rate_constant_per_s": {"rev-vdW-DF2": [8.8, 9.4, 9.8], "r²SCAN+rVV10": [7.1, 8.0, 8.7], "optB88-vdW": [8.4, 9.1, 9.5], "RPBE": [6.9, 7.8, 8.5], "range": [1.9, 1.6, 1.3], "range_without_RPBE": [1.7, 1.4, 1.1]}}}, "in_rev-vdW-DF2": {"apart": {"CHC(CH)N*": "C to 1 Co and 1 Si (×2); N to 2 Si", "CHCCH*": "C to 1 Co and 1 Si (×2); C to 1 Si", "N*": "N to 1 Co and 2 Si"}, "along_the_path": {"before": {"eV_against_the_top_on_the_structures_mesh": -0.55, "parting_C3–N6_Å": 1.48, "bonded": "C to 1 Co and 1 Si (×2); C to 2 Si; N to 1 Co and 2 Si"}, "top": {"eV_against_the_top_on_the_structures_mesh": 0.0, "parting_C3–N6_Å": 2.13, "bonded": "C to 1 Co and 1 Si (×2); C to 2 Si; N to 1 Co and 2 Si"}, "after": {"eV_against_the_top_on_the_structures_mesh": -0.22, "parting_C3–N6_Å": 2.83, "bonded": "C to 1 Co and 1 Si (×2); C to 2 Si; N to 1 Co and 2 Si"}}, "at_the_top": {"bonds_to_the_slab_Å": {"C1–Si(s)": [1.86], "C1–Co(s)": [2.04], "C3–Co(s)": [2.0], "C3–Si(s)": [2.24], "C4–Si(s)": [1.96, 1.96], "N6–Si(s)": [1.72, 1.75], "N6–Co(s)": [2.08]}, "own_bonds_Å": {"C1–H2": 1.09, "C1–C3": 1.4, "C3–C4": 1.44, "C4–H5": 1.1}, "bader_charge_e": -3.73, "bader_charges_e": {"C1": -0.78, "H2": 0.08, "C3": -0.23, "C4": -1.07, "H5": 0.07, "N6": -1.79}, "work_function_eV": {"clean": 5.09, "with_it": 4.69}, "d_band_centre_of_the_bonded_atoms_when_clean_eV": -1.32, "largest_move_of_a_slab_atom_Å": 1.04, "wavenumbers_cm-1": "278i 260 297 355 367 396 487 576 640 701 775 866 930 1005 1083 1366 2993 3065", "structure_Å": "C1 0.00 0.00 1.85; H2 0.40 0.44 2.76; C3 -1.13 0.44 1.15; C4 -2.30 1.26 1.30; H5 -2.60 1.49 2.33; N6 -1.30 -1.48 0.23; Co(s) 0.49 0.83 0.05; Si(s) 0.31 -1.57 0.90; Si(s) -1.35 2.33 -0.04; Si(s) -3.77 1.22 0.01; Co(s) -1.29 -1.73 -1.83; Si(s) -2.78 -2.28 -0.06"}}, "notes_on_the_results": {"doubts": ["The top moves an atom of the slab by 1.04 Å, so it doesn't simply lie on the face as that was cut."]}, "run_times": ["a search for a fragment's poses with the learned potential PET-MAD (96 atoms): 794 s on 16 vCPUs (Intel Xeon).", "a search for a step's saddles with the learned potential PET-MAD (96 atoms): 574 s on 16 vCPUs (AMD EPYC).", "rev-vdW-DF2 search for a saddle and its ends in our DFT code, with the learned potential PET-MAD choosing the steps, 2 runs (96 atoms): 555 to 683 s each on 16 vCPUs (AMD EPYC, Intel Xeon).", "rev-vdW-DF2 relaxation of a slab in our DFT code (90 atoms): 25 s on 16 vCPUs (AMD EPYC).", "rev-vdW-DF2 single point on a slab in our DFT code, with a search for lower electronic states, 3 runs (90 to 96 atoms): 28 to 370 s each on 16 vCPUs (AMD EPYC).", "r²SCAN+rVV10 single point on a slab in our DFT code, with a search for lower electronic states, 2 runs (90 to 96 atoms): 115 to 234 s each on 16 vCPUs (AMD EPYC, Intel Xeon).", "optB88-vdW single point on a slab in our DFT code, with a search for lower electronic states, 2 runs (90 to 96 atoms): 45 to 46 s each on 16 vCPUs (AMD EPYC, Intel Xeon).", "RPBE single point on a slab in our DFT code, with a search for lower electronic states, 2 runs (90 to 96 atoms): 50 to 68 s each on 16 vCPUs (Intel Xeon).", "searches for saddles and their ends with a learned potential, and not DFT (96 atoms): 20 s on one shared H100.", "rev-vdW-DF2 force constants of an adsorbate by finite differences in our DFT code (96 atoms): 1,312 s on 16 vCPUs (Intel Xeon)."]}